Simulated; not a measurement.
{"formula": "C28H36N2O4S2", "space_group": "P-1", "property": "relaxed structure and formation energy", "method": {"name": "r²SCAN+rVV10", "program": "dft", "known_error": "On molecular and organic crystals with hydrogen in our tests, none with a Hubbard U, it put 14 formation energies 0.1 eV per atom below their measured enthalpies, and made volumes 5% too small, on average. Its competing phases and elements may have used any of our builds. Put on one zero, their energies agreed within 0.13 meV per atom in nine of ten, but about one magnetic run in fifty ended in another state."}, "notes": ["The hull is built from a list of measured and predicted phases of these elements, in the same method. Most of those were relaxed by a learned potential and then loosely by DFT, which in a few left the potential's cell as it was.", "The formation energy leaves out zero-point energy, which matters with so much hydrogen.", "The cohesive energy is relative to free atoms, and not to free molecules.", "An organic compound can lie far above the hull and still keep, since its bonds change only over high barriers.", "The groups are judged by their atoms' distances, and leave out bonds to metals.", "A label such as C1 counts that element's sites, in the structure's order.", "The formation energy is relative to graphite, H₂ molecules, O₂ molecules, N₂ molecules and orthorhombic S₈.", "Our list of phases has no other structure of this formula, so none was compared.", "In a crystal of molecules, the gap in r²SCAN+rVV10 was typically 35 to 45% narrower than by G₀W₀ in our tests."], "structure": {"cell": {"a": 4.827, "b": 8.577, "c": 16.007, "alpha": 73.79, "beta": 83.6, "gamma": 75.6}, "sites": [["C", "2i", 0.0122, 0.288, 0.1699], ["C", "2i", 0.0136, 0.8052, 0.8961], ["C", "2i", 0.1572, 0.7092, 0.5354], ["C", "2i", 0.2431, 0.1927, 0.2346], ["C", "2i", 0.2313, 0.7049, 0.9644], ["C", "2i", 0.2539, 0.7945, 0.0322], ["C", "2i", 0.313, 0.7188, 0.4585], ["C", "2i", 0.3539, 0.6367, 0.3874], ["C", "2i", 0.3566, 0.1712, 0.6444], ["C", "2i", 0.3502, 0.3407, 0.7509], ["C", "2i", 0.4604, 0.7721, 0.1752], ["C", "2i", 0.4443, 0.9303, 0.4995], ["C", "2i", 0.4643, 0.6903, 0.102], ["C", "2i", 0.4791, 0.8398, 0.4382], ["H", "2i", 0.0164, 0.6268, 0.5663], ["H", "2i", 0.0548, 0.4101, 0.1352], ["H", "2i", 0.0418, 0.8288, 0.0637], ["H", "2i", 0.0708, 0.9234, 0.8614], ["H", "2i", 0.1966, 0.1612, 0.0712], ["H", "2i", 0.1938, 0.0747, 0.2725], ["H", "2i", 0.1952, 0.6864, 0.7949], ["H", "2i", 0.1741, 0.5858, 0.9974], ["H", "2i", 0.1249, 0.3371, 0.7646], ["H", "2i", 0.2624, 0.264, 0.2799], ["H", "2i", 0.2409, 0.8018, 0.2022], ["H", "2i", 0.3154, 0.9128, 0.0001], ["H", "2i", 0.3192, 0.3363, 0.9279], ["H", "2i", 0.3683, 0.4695, 0.7392], ["H", "2i", 0.4528, 0.1638, 0.2016], ["H", "2i", 0.4104, 0.5687, 0.13], ["H", "2i", 0.4424, 0.6719, 0.9323], ["H", "2i", 0.4748, 0.1089, 0.8494], ["O", "2i", 0.181, 0.096, 0.6854], ["O", "2i", 0.24, 0.5335, 0.3755], ["N", "2i", 0.4403, 0.296, 0.6696], ["S", "2i", 0.2123, 0.8523, 0.584]], "relaxed_in": "r²SCAN+rVV10", "before_relaxation": {"source": "a measured one from the Crystallography Open Database", "space_group": "P-1", "cell": {"a": 4.932, "b": 8.709, "c": 16.162, "alpha": 74.71, "beta": 85.56, "gamma": 77.09}, "sites": [["C", "2i", 0.0053, 0.2913, 0.1712], ["C", "2i", 0.0247, 0.8021, 0.894], ["C", "2i", 0.1581, 0.7136, 0.5347], ["C", "2i", 0.2262, 0.1992, 0.2374], ["C", "2i", 0.2334, 0.7056, 0.9636], ["C", "2i", 0.2546, 0.7938, 0.032], ["C", "2i", 0.305, 0.7215, 0.4595], ["C", "2i", 0.3394, 0.6377, 0.3896], ["C", "2i", 0.3762, 0.1714, 0.6422], ["C", "2i", 0.3807, 0.3413, 0.7469], ["C", "2i", 0.4388, 0.7686, 0.1789], ["C", "2i", 0.4415, 0.9312, 0.4992], ["C", "2i", 0.4527, 0.6922, 0.1035], ["C", "2i", 0.4685, 0.8408, 0.4396], ["H", "2i", 0.0397, 0.6396, 0.5576], ["H", "2i", 0.0532, 0.3964, 0.1404], ["H", "2i", 0.0672, 0.8241, 0.0573], ["H", "2i", 0.0843, 0.904, 0.8635], ["H", "2i", 0.1592, 0.1676, 0.0787], ["H", "2i", 0.1738, 0.0983, 0.2709], ["H", "2i", 0.1758, 0.6845, 0.7988], ["H", "2i", 0.1794, 0.6009, 0.9917], ["H", "2i", 0.1839, 0.3344, 0.7604], ["H", "2i", 0.2416, 0.267, 0.2758], ["H", "2i", 0.2434, 0.7922, 0.1995], ["H", "2i", 0.3189, 0.8956, 0.0045], ["H", "2i", 0.3547, 0.3226, 0.9201], ["H", "2i", 0.3952, 0.4555, 0.74], ["H", "2i", 0.4057, 0.1728, 0.2082], ["H", "2i", 0.4075, 0.5831, 0.1246], ["H", "2i", 0.4191, 0.6805, 0.9363], ["H", "2i", 0.4995, 0.1268, 0.841], ["O", "2i", 0.2071, 0.098, 0.6822], ["O", "2i", 0.2272, 0.5338, 0.3789], ["N", "2i", 0.4647, 0.2953, 0.6667], ["S", "2i", 0.2181, 0.857, 0.5819]]}}, "values": {"formation_energy_eV_per_atom": -0.196, "energy_above_hull_meV_per_atom": 130, "cohesive_energy_eV_per_atom": 4.74, "band_gap_eV": 2.2, "gap_is_direct": false, "least_direct_gap_eV": 2.34, "density_g_per_cm3": 1.43, "volume_Å3_per_atom": 8.55, "magnetic_order": "none", "covalent_groups_of_non_metals_per_formula_unit": {"C28H36N2O4S2": 1}, "dimensions_of_bonding": 0, "is_polar": false, "nearest_neighbours_Å": {"C–H": 1.08, "C–O": 1.21, "C–C": 1.36, "C–N": 1.39, "C–S": 1.71}, "neighbours": {"C1, C2, C5, C6, C11 and C13": "2 H at 1.10 Å (106° apart) and 2 C at 1.52 to 1.53 Å (C–C–C 112 to 114°)", "C3": "1 H at 1.08 Å, 1 C at 1.36 Å and 1 S at 1.71 Å (C–C–S 110°)", "C4": "3 H (2 at 1.09 and 1 at 1.10 Å) and 1 C at 1.52 Å", "C7 and C14": "3 C at 1.36 to 1.48 Å", "C8 and C9": "1 O at 1.21 to 1.22 Å, 1 N at 1.39 to 1.40 Å and 1 C at 1.47 to 1.48 Å", "C10": "2 H at 1.09 Å (108° apart), 1 N at 1.45 Å and 1 C at 1.53 Å (N–C–C 112°)", "C12": "2 C at 1.38 and 1.43 Å (131° apart) and 1 S at 1.75 Å", "H1, H2, H3, H4, H5, H6, H7, H8, H9, H10, H11, H12, H13, H14, H15, H16, H17 and H18": "1 C at 1.08 to 1.10 Å", "O1 and O2": "1 C at 1.21 to 1.22 Å", "N": "3 C (1 at 1.39, 1 at 1.40 and 1 at 1.45 Å)", "S": "2 C at 1.71 and 1.75 Å (94° apart)"}, "lowest_mixture_of_other_formulas": [{"formula": "CH4", "space_group": "I-43m", "share_of_atoms": 0.347, "formation_energy_eV_per_atom": -0.258, "structure_is_from": "the Materials Project"}, {"formula": "C", "share_of_atoms": 0.319}, {"formula": "H2O", "space_group": "R-3", "share_of_atoms": 0.167, "formation_energy_eV_per_atom": -1.067, "structure_is_from": "the Materials Project"}, {"formula": "(NH4)2S", "space_group": "Fm-3m", "share_of_atoms": 0.115, "formation_energy_eV_per_atom": -0.377, "structure_is_from": "OQMD"}, {"formula": "(NH4)2S5", "space_group": "P2_1/c", "share_of_atoms": 0.052, "formation_energy_eV_per_atom": -0.3, "structure_is_from": "the Materials Project"}], "energy_above_that_mixture_meV_per_atom": 130}, "measured": ["Measured at 150 K: a = 4.932 Å, b = 8.709 Å, c = 16.162 Å, α = 74.71°, β = 85.56° and γ = 77.09° (Berrouard et al., Organic letters, 2011; COD 1501902). The relaxed volume is 5.6% smaller. In the measured cell, the relaxed fractional coordinates put every atom but H within 0.16 Å of its measured place, and every H within 0.30 Å. A measured place of H is often rough, above all where it was found with X-rays, which hardly see H and put it too near the atom that it is bonded to."], "notes_on_the_results": {"notes": ["DFT reaches this structure both by itself and after a learned potential has taken the relaxation's first steps. No distortion of lower symmetry was looked for, except any that an order of spins or orbitals brings, so the crystal may be unstable against one.", "Its volume ends 6% smaller than in the measured structure from which it began. The calculation leaves out thermal and zero-point expansion.", "The strongest bonds, judged by their lengths, form separate C₂₈H₃₆O₄N₂S₂ groups, and the shortest contact between those is H–O at 2.04 Å. Between atoms other than H it is C–O at 3.08 Å.", "No moments survive from a start with parallel spins.", "The band gap is indirect, from the zone-boundary point k = (0.5, 0.5, 0) to the zone-boundary point k = (0, 0.5, 0). The least direct gap lies at the zone-boundary point k = (0.5, 0.5, 0.5). Here k is in the reciprocal axes of the conventional cell."]}, "run_times": {"relaxation_and_ground_state": ["The learned potential PET-MAD, first guess at the structure, which DFT may not use (72 atoms): 61 s on 4 vCPUs (AMD EPYC).", "r²SCAN+rVV10 single point, 2 runs (72 atoms, spin-polarised): 15 s (18 k-points) and 16 s (24 k-points) on 16 vCPUs (AMD EPYC).", "r²SCAN+rVV10 relaxation, 4 runs (72 atoms): from 11 s (24 k-points, 2 steps) to 37 s (18 k-points, 12 steps) on 16 vCPUs, summing to 97 s.", "r²SCAN+rVV10 single point with band energies, 3 runs (72 atoms, 24 k-points): from 19 s (bands at 30 k-points) to 31 s (bands at 78 k-points) on 16 vCPUs (AMD EPYC), summing to 78 s.", "Together these used 59 vCPU-minutes."]}}